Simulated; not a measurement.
{"material": "amorphous SiO₂/largely crystalline HfO₂ with an oxide layer of 75% V and 25% Sr", "family": "dipole layers between amorphous silica and largely crystalline hafnia", "design": {"dopant": "V", "codopant": "Sr", "share": 25}, "added_cations_1e14_per_cm2": {"Sr": 1.81, "V": 5.44}, "method": "Learned potentials made this structure. NEP89 quenched the two films, and PET-MAD relaxed them, and then, with every mass set to 25 u, melted the middle of the stack at 5000 K, held it at 3200 K for 4.5 ps, cooled it to 1400 K in 9 ps and then to 100 K, and relaxed it. r²SCAN at 500 eV (PAW, Γ point, dipole correction) then relaxed it for up to 12 steps, towards 0.12 eV/Å. Atoms tagged 0 stayed where the potentials put them, and those tagged 2 moved as one body. The undoped stacks' and crystalline oxides' values were calculated beforehand in the DFT code, with the same PAW files. A threshold shift is the vacuum step of a blank, which is the same stack with a layer of HfO₂, less this stack's.", "check_against_measurements": "This method missed its check: for six elements, differences between mean shifts were 0.32 V off, where 0.25 was allowed and predicting no change gives 0.44. That supports a large change's direction, and not its size. The other quantities are unchecked. Measured with Sr alone, in other stacks: the most negative of five caps of unknown dose (Kirsch et al., Applied Physics Letters, 2008), whose shifts were 0.25 to 0.6 V in size (Sivasubramani et al., VLSI Symposium 2007). No measured shift was compared for V.", "limits": "There is no silicon channel, gate metal or fixed charge, and the layer was put at the interface by hand. The potentials have no explicit long-range electrostatics. PET-MAD's energies favour large dipoles more than r²SCAN's do, so it probably exaggerates differences between layers. The slab's free faces can set its gap. The melt's height is fixed by an assumed volume for each oxide, which the added thickness mostly repeats.", "note": "This is one small glass. Its step scatters from glass to glass by 0.6 to 1.2 V, depending on the layer, so only the mean of many is a prediction. A state's shares are as the DFT code divides it among the atoms, and another division would give other shares.", "zero_of_the_shifts": "The blank only adds HfO₂ to HfO₂, which should shift nothing, yet its vacuum step lies 0.26 ± 0.05 V from that of the stack with no layer, for an unknown cause. So the zero of these shifts is unsure by about that much, and those from the blank were mostly more negative than the measured ones.", "threshold_shift_of_all_cells_V": {"mean": -0.378, "standard_error": 0.071, "cells": 126, "mean_from_the_stack_with_no_layer": -0.111}, "left_out_of_the_mean_because": "the gap was under 0.2 eV", "r2SCAN": {"vacuum_step_hafnia_less_silica_eV": -1.223, "slab_gap_eV": 0.021, "highest_filled_state_shares": {"O": 0.22, "Si": 0.0, "Hf": 0.02, "Sr": 0.0, "V": 0.76}, "lowest_empty_state_shares": {"O": 0.24, "Si": 0.02, "Hf": 0.0, "Sr": 0.0, "V": 0.74}, "threshold_shift_V": -0.366, "largest_force_left_eV_per_angstrom": 0.119, "dopants": {"Sr": {"effective_coordination_number": 5.72, "oxygen_bond_angstrom": 2.579, "share_of_its_oxygens_on_Si": 0.08, "share_of_its_oxygens_on_Hf": 0.46}, "V": {"effective_coordination_number": 3.53, "oxygen_bond_angstrom": 1.727, "share_of_its_oxygens_on_Si": 0.18, "share_of_its_oxygens_on_Hf": 0.45}}, "Si_O_Si_bridges": 45, "oxygens_on_one_Si": 6, "O_O_bonds": 1}, "structure_from_the_learned_potentials": {"cell_angstrom": [10.5, 10.5, 30.0], "elements": "O Si O O Si O O O O O O O Si Si O O Si Si O O Si O O O O O O Si Si O Si Si O Si Si Si O Si O O O Si Si O O O O O Si Si O O Si Si O O O O O O Si O O O O Si O O O O Si O O O O Hf O O Hf O O O O O O O Hf O O O O O O Hf O O O O Hf O O O Hf Hf O O Hf Hf O O O O O O O O Hf O Hf O Hf Hf O Hf O Hf O Hf O Hf Hf O Hf O O Hf O Hf Hf O O Hf O Hf Sr O O V Sr O O V V O O V O O O O O O O V O O O V O", "tags": "1110101000100111000001001001111110110001010111110001001000010100101100101222221122111122212121221122121111222111111212221222212121112121222112111111111111111111111111111", "positions_angstrom": [[4.521, 5.882, 10.839], [2.397, 9.26, 12.305], [9.32, 2.368, 11.498], [10.174, 3.996, 5.337], [5.696, 2.178, 11.717], [6.128, 1.006, 5.814], [5.529, 1.737, 10.174], [4.032, 7.667, 8.438], [0.287, 7.834, 7.652], [8.171, 8.088, 8.002], [4.492, 1.641, 12.602], [9.475, 1.37, 5.728], [5.433, 10.312, 6.709], [3.002, 5.769, 10.249], [9.934, 8.63, 9.962], [9.047, 10.241, 11.868], [9.619, 8.668, 8.402], [2.504, 10.096, 6.97], [2.319, 4.42, 5.715], [2.261, 8.677, 6.168], [0.765, 8.012, 6.108], [7.178, 7.015, 10.142], [1.303, 0.606, 6.598], [10.314, 9.224, 5.497], [8.947, 7.576, 12.096], [5.412, 8.695, 6.391], [7.575, 3.194, 5.638], [1.655, 4.218, 12.695], [3.204, 1.558, 13.537], [2.786, 5.37, 8.681], [7.855, 6.511, 11.531], [8.358, 1.098, 11.347], [10.329, 4.142, 9.891], [4.936, 7.294, 7.134], [5.349, 5.33, 12.132], [9.615, 3.932, 11.319], [6.409, 2.52, 7.941], [6.594, 1.3, 9.002], [6.242, 6.45, 7.581], [0.072, 4.258, 12.563], [8.523, 5.543, 8.56], [9.813, 8.853, 11.544], [10.264, 0.127, 6.382], [7.978, 0.985, 9.764], [8.419, 5.0, 11.394], [3.123, 6.727, 15.637], [6.575, 6.318, 12.5], [2.188, 2.769, 13.114], [9.132, 2.937, 6.045], [0.816, 5.0, 5.969], [6.099, 10.469, 8.192], [2.258, 7.219, 10.125], [6.217, 2.586, 6.316], [9.75, 4.507, 8.434], [1.838, 5.306, 13.927], [9.269, 3.171, 7.649], [0.504, 5.069, 7.567], [4.152, 6.164, 6.257], [0.719, 6.55, 5.404], [3.261, 9.32, 10.915], [3.755, 4.588, 6.488], [9.073, 9.349, 19.031], [2.544, 9.824, 8.562], [3.454, 4.271, 8.052], [0.81, 8.942, 12.149], [7.463, 6.754, 8.574], [5.771, 3.797, 11.892], [7.048, 1.442, 12.237], [3.888, 0.28, 6.568], [4.923, 3.544, 5.989], [3.04, 8.531, 9.461], [9.679, 10.195, 7.844], [4.607, 0.626, 17.209], [2.718, 2.397, 22.643], [10.492, 2.389, 22.838], [4.122, 7.638, 23.133], [2.75, 0.64, 24.594], [8.002, 0.641, 24.595], [10.325, 4.043, 19.349], [3.824, 9.445, 19.187], [10.486, 5.885, 22.842], [7.996, 4.14, 24.609], [6.407, 2.491, 18.739], [3.835, 4.114, 20.856], [3.619, 1.78, 15.087], [1.16, 9.445, 18.843], [9.369, 4.136, 23.134], [2.746, 4.137, 24.604], [0.311, 0.634, 24.653], [1.319, 4.126, 20.794], [2.709, 5.883, 22.646], [6.483, 4.142, 20.693], [7.959, 5.883, 22.648], [7.57, 5.926, 20.53], [7.969, 2.399, 22.648], [10.493, 9.384, 22.834], [6.362, 9.507, 18.893], [3.819, 7.6, 20.952], [1.46, 2.388, 24.226], [7.999, 7.636, 24.599], [1.281, 0.556, 20.766], [5.557, 7.643, 24.663], [5.033, 7.652, 19.199], [10.299, 0.628, 19.366], [2.094, 3.035, 16.795], [9.028, 4.178, 20.887], [4.122, 4.14, 23.133], [6.711, 2.391, 24.23], [5.238, 9.388, 22.842], [6.512, 0.69, 20.754], [9.073, 0.612, 20.99], [1.285, 7.644, 20.624], [6.515, 7.692, 20.696], [3.712, 5.929, 18.954], [4.787, 8.235, 17.172], [0.307, 7.637, 24.658], [5.022, 4.222, 19.133], [5.562, 0.64, 24.656], [9.374, 7.634, 23.13], [5.555, 4.14, 24.662], [7.659, 9.407, 20.534], [4.128, 0.642, 23.13], [2.747, 7.636, 24.601], [6.706, 5.889, 24.234], [5.243, 2.392, 22.841], [7.557, 2.411, 20.61], [5.235, 5.891, 22.847], [2.475, 9.366, 20.619], [2.716, 9.387, 22.645], [2.431, 5.857, 20.506], [10.284, 7.576, 19.275], [4.571, 3.78, 17.017], [1.459, 9.384, 24.226], [7.359, 7.297, 16.816], [7.968, 9.387, 22.646], [2.417, 2.374, 20.545], [0.305, 4.135, 24.66], [9.379, 0.636, 23.128], [6.709, 9.388, 24.228], [3.821, 0.715, 20.983], [9.065, 7.562, 20.93], [1.455, 5.884, 24.23], [2.378, 9.571, 16.154], [5.04, 0.621, 19.29], [1.08, 5.306, 16.352], [2.966, 7.967, 13.171], [2.531, 0.115, 13.187], [0.933, 9.395, 17.089], [7.638, 9.686, 16.773], [2.313, 4.786, 11.343], [3.729, 2.322, 18.912], [4.219, 9.585, 16.337], [7.974, 2.923, 17.464], [9.554, 3.82, 17.413], [0.903, 2.337, 19.087], [3.608, 2.44, 16.795], [7.141, 4.371, 16.862], [0.886, 5.773, 18.906], [9.273, 5.898, 15.836], [6.196, 5.912, 18.955], [8.86, 2.189, 19.055], [7.914, 1.713, 16.402], [8.85, 6.046, 18.817], [3.169, 6.484, 14.054], [10.312, 0.138, 17.008], [4.468, 5.456, 13.513], [0.175, 7.874, 17.07], [8.153, 5.877, 17.015], [5.118, 9.631, 15.01]]}, "structure_after_r2SCAN": {"cell_angstrom": [10.5, 10.5, 30.0], "elements": "O Si O O Si O O O O O O O Si Si O O Si Si O O Si O O O O O O Si Si O Si Si O Si Si Si O Si O O O Si Si O O O O O Si Si O O Si Si O O O O O O Si O O O O Si O O O O Si O O O O Hf O O Hf O O O O O O O Hf O O O O O O Hf O O O O Hf O O O Hf Hf O O Hf Hf O O O O O O O O Hf O Hf O Hf Hf O Hf O Hf O Hf O Hf Hf O Hf O O Hf O Hf Hf O O Hf O Hf Sr O O V Sr O O V V O O V O O O O O O O V O O O V O", "tags": "1110101000100111000001001001111110110001010111110001001000010100101100101222221122111122212121221122121111222111111212221222212121112121222112111111111111111111111111111", "positions_angstrom": [[4.492, 5.826, 10.815], [2.375, 9.199, 12.324], [9.232, 2.398, 11.513], [10.174, 3.996, 5.337], [5.662, 2.16, 11.706], [6.128, 1.006, 5.814], [5.518, 1.722, 10.155], [4.032, 7.667, 8.438], [0.287, 7.834, 7.652], [8.171, 8.088, 8.002], [4.426, 1.66, 12.558], [9.475, 1.37, 5.728], [5.433, 10.312, 6.709], [2.971, 5.751, 10.248], [9.913, 8.625, 9.963], [9.057, 10.252, 11.866], [9.619, 8.668, 8.402], [2.504, 10.096, 6.97], [2.319, 4.42, 5.715], [2.261, 8.677, 6.168], [0.765, 8.012, 6.108], [7.148, 7.026, 10.13], [1.303, 0.606, 6.598], [10.314, 9.224, 5.497], [8.87, 7.605, 12.1], [5.412, 8.695, 6.391], [7.575, 3.194, 5.638], [1.612, 4.229, 12.686], [3.122, 1.549, 13.475], [2.774, 5.372, 8.66], [7.791, 6.521, 11.536], [8.326, 1.093, 11.356], [10.296, 4.122, 9.891], [4.936, 7.294, 7.134], [5.293, 5.282, 12.142], [9.57, 3.949, 11.322], [6.409, 2.52, 7.941], [6.594, 1.3, 9.002], [6.242, 6.45, 7.581], [0.023, 4.276, 12.555], [8.523, 5.543, 8.56], [9.791, 8.841, 11.548], [10.264, 0.127, 6.382], [7.972, 0.977, 9.764], [8.389, 5.032, 11.366], [3.036, 6.564, 15.727], [6.509, 6.303, 12.486], [2.103, 2.746, 13.044], [9.132, 2.937, 6.045], [0.816, 5.0, 5.969], [6.099, 10.469, 8.192], [2.229, 7.199, 10.084], [6.217, 2.586, 6.316], [9.75, 4.507, 8.434], [1.79, 5.283, 13.917], [9.269, 3.171, 7.649], [0.504, 5.069, 7.567], [4.152, 6.164, 6.257], [0.719, 6.55, 5.404], [3.23, 9.282, 10.916], [3.755, 4.588, 6.488], [8.8, 9.207, 18.979], [2.544, 9.824, 8.562], [3.454, 4.271, 8.052], [0.781, 8.87, 12.154], [7.463, 6.754, 8.574], [5.795, 3.772, 11.851], [6.993, 1.38, 12.227], [3.888, 0.28, 6.568], [4.923, 3.544, 5.989], [3.025, 8.518, 9.463], [9.679, 10.195, 7.844], [4.246, 0.533, 17.201], [2.439, 2.258, 22.601], [10.213, 2.25, 22.796], [3.843, 7.5, 23.091], [2.471, 0.501, 24.552], [7.722, 0.502, 24.552], [10.076, 3.926, 19.295], [3.575, 9.312, 19.158], [10.207, 5.746, 22.8], [7.717, 4.001, 24.567], [6.133, 2.332, 18.734], [3.6, 3.995, 20.849], [3.516, 1.754, 15.023], [0.885, 9.266, 18.862], [9.09, 3.997, 23.092], [2.467, 3.998, 24.562], [0.032, 0.495, 24.611], [1.078, 3.992, 20.775], [2.43, 5.744, 22.604], [6.261, 4.006, 20.651], [7.68, 5.744, 22.606], [7.345, 5.808, 20.462], [7.689, 2.26, 22.606], [10.213, 9.245, 22.792], [6.12, 9.416, 18.851], [3.571, 7.463, 20.927], [1.18, 2.249, 24.184], [7.719, 7.498, 24.557], [1.043, 0.429, 20.732], [5.278, 7.504, 24.621], [4.788, 7.512, 19.157], [10.082, 0.478, 19.276], [1.88, 2.87, 16.748], [8.79, 4.02, 20.868], [3.843, 4.001, 23.091], [6.431, 2.252, 24.188], [4.959, 9.249, 22.799], [6.26, 0.561, 20.744], [8.827, 0.476, 20.944], [1.038, 7.482, 20.619], [6.272, 7.578, 20.644], [3.473, 5.799, 18.923], [4.609, 8.129, 17.164], [0.028, 7.498, 24.616], [4.798, 4.092, 19.112], [5.283, 0.501, 24.614], [9.095, 7.496, 23.088], [5.276, 4.001, 24.62], [7.415, 9.286, 20.47], [3.848, 0.503, 23.087], [2.467, 7.498, 24.559], [6.427, 5.75, 24.191], [4.964, 2.253, 22.798], [7.328, 2.264, 20.54], [4.956, 5.752, 22.805], [2.2, 9.218, 20.554], [2.437, 9.248, 22.603], [2.179, 5.72, 20.458], [10.07, 7.449, 19.204], [4.348, 3.675, 17.023], [1.179, 9.245, 24.184], [7.232, 7.072, 16.797], [7.689, 9.248, 22.604], [2.157, 2.242, 20.498], [0.025, 3.996, 24.618], [9.1, 0.497, 23.086], [6.429, 9.25, 24.186], [3.575, 0.583, 20.959], [8.814, 7.44, 20.908], [1.175, 5.745, 24.188], [2.17, 9.331, 15.976], [4.789, 0.507, 19.266], [0.875, 5.21, 16.289], [2.967, 7.952, 13.197], [2.461, 0.108, 13.118], [0.736, 9.268, 17.008], [7.401, 9.455, 16.699], [2.246, 4.771, 11.305], [3.478, 2.22, 18.909], [3.963, 9.454, 16.312], [7.724, 2.734, 17.403], [9.323, 3.779, 17.391], [0.663, 2.215, 19.06], [3.411, 2.325, 16.748], [6.916, 4.236, 16.812], [0.686, 5.624, 18.888], [9.078, 5.683, 15.635], [5.951, 5.785, 18.945], [8.626, 2.047, 18.992], [7.621, 1.494, 16.372], [8.637, 5.89, 18.805], [3.156, 6.451, 14.133], [10.18, 0.097, 17.082], [4.39, 5.337, 13.479], [-0.038, 7.684, 17.108], [8.041, 5.636, 16.901], [4.911, 9.549, 15.015]]}, "run_times": ["melt and quench of 2 cells with the learned potential PET-MAD, 64 runs (169 atoms): 2,301 to 7,429 s each on 4 vCPUs (AMD EPYC, Intel Xeon).", "r²SCAN relaxation, 128 runs (169 atoms): 111 to 795 s each on 16 vCPUs (AMD EPYC, Intel Xeon).", "HSE06 single point, 4 runs (169 atoms): 723 to 1,147 s each on 16 vCPUs (AMD EPYC, Intel Xeon)."]}